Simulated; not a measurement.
{"series": "Dopants on 4.17% of the O sites of cubic SrTiO₃ (2.1×10²¹ cm⁻³)", "what_changes": "the dopant", "about": "These values are gathered from the members' own records, and the series may have further members that aren't given here. A pair of members is compared in the methods that have both. The methods disagree on it if two put it in opposite orders, each by more than any stated margin, and it's otherwise too close to tell if one is within that margin. Signs are counted likewise. A percentage is null where the mean size is within the margin. Agreement between methods doesn't show that they're right.", "quantities": [{"quantity": "free electrons for each dopant, with holes negative", "methods_and_checks": ["Plane-wave PAW calculations in VASP 6.6.1 (our patched build) of ordered supercells with the undoped lattice, on r²SCAN's structures (with rVV10 in a layered host), with no spin–orbit coupling. Our own script unfolds their bands onto the host's."], "members": [{"member": "H", "HSE06": 1.0, "r²SCAN": 1.0, "TASK": 1.0, "LAK": 1.0}, {"member": "F", "note": "Some starts went lower by distorting the host throughout the cell, and those forms weren't taken. ", "HSE06": 1.0, "r²SCAN": 1.0, "TASK": 1.0, "LAK": 1.0}, {"member": "Cl", "note": "Some starts went lower by distorting the host throughout the cell, and those forms weren't taken. In HSE06, r²SCAN, TASK and LAK its effect on the Fermi level is uncertain.", "HSE06": 1.0, "r²SCAN": 1.0, "TASK": 1.0, "LAK": 1.0}], "agreement": {"margin": 0.15, "all methods": {"on_each_member's_sign": {"agree": 3, "disagree": 0}, "on_each_pair's_order": {"agree": 0, "disagree": 0, "too_close_to_tell": 3}}, "r²SCAN against HSE06": {"on_each_member's_sign": {"agree": 3, "disagree": 0}, "on_each_pair's_order": {"agree": 0, "disagree": 0, "too_close_to_tell": 3}, "mean_difference": 0.0, "mean_absolute_difference_as_percent_of_the_mean_size": 0.0, "mean_absolute_difference_in_changes_between_members_as_percent_of_their_mean_size": null}, "TASK against HSE06": {"on_each_member's_sign": {"agree": 3, "disagree": 0}, "on_each_pair's_order": {"agree": 0, "disagree": 0, "too_close_to_tell": 3}, "mean_difference": 0.0, "mean_absolute_difference_as_percent_of_the_mean_size": 0.0, "mean_absolute_difference_in_changes_between_members_as_percent_of_their_mean_size": null}, "LAK against HSE06": {"on_each_member's_sign": {"agree": 3, "disagree": 0}, "on_each_pair's_order": {"agree": 0, "disagree": 0, "too_close_to_tell": 3}, "mean_difference": 0.0, "mean_absolute_difference_as_percent_of_the_mean_size": 0.0, "mean_absolute_difference_in_changes_between_members_as_percent_of_their_mean_size": null}}}, {"quantity": "the change in the gap between the host's band edges, at the undoped lattice, in eV", "methods_and_checks": ["Plane-wave PAW calculations in VASP 6.6.1 (our patched build) of ordered supercells with the undoped lattice, on r²SCAN's structures (with rVV10 in a layered host), with no spin–orbit coupling. Our own script unfolds their bands onto the host's. None of these functionals has the carriers' dynamical screening, which narrows a real doped crystal's gap, and only the hybrid has part of their exchange. The gap's narrowing by carriers missed our check: for Si in β-Ga₂O₃ and Zn in GaAs, HSE06 gave only about 12% of that inferred from measurements, and the meta-GGAs about 5%. For 11 isovalent dopants in tetrahedral hosts and In₂O₃, HSE06's change of gap, with the lattice free, always had the measured sign, and a median error of 0.02 eV, or 18% (15 to 34% in the meta-GGAs). It missed our check on the differences between one host's dopants. The array's shape matters. For 147 dopants in two shapes of cell, scaled to one concentration, r²SCAN's change of gap differed by a median of 0.012 eV (28% of it), and for one in ten by over 0.04 eV, or more than its own size. The edges are the host's own, at R and at Γ, and each is the mean of any states that the dopant splits, at one k-point of the cell. Its own states, a split-off one or another valley may lie further into the gap."], "members": [{"member": "H", "HSE06": 0.221, "r²SCAN": 0.261, "TASK": 0.284, "LAK": 0.24}, {"member": "F", "note": "Some starts went lower by distorting the host throughout the cell, and those forms weren't taken. ", "HSE06": 0.157, "r²SCAN": 0.209, "TASK": 0.257, "LAK": 0.216}, {"member": "Cl", "note": "Some starts went lower by distorting the host throughout the cell, and those forms weren't taken. In HSE06, r²SCAN, TASK and LAK its effect on the Fermi level is uncertain.", "HSE06": 0.055, "r²SCAN": 0.125, "TASK": 0.135, "LAK": 0.133}], "agreement": {"margin": 0.01, "all methods": {"on_each_member's_sign": {"agree": 3, "disagree": 0}, "on_each_pair's_order": {"agree": 3, "disagree": 0}}, "r²SCAN against HSE06": {"on_each_member's_sign": {"agree": 3, "disagree": 0}, "on_each_pair's_order": {"agree": 3, "disagree": 0}, "mean_difference": 0.054, "mean_absolute_difference_as_percent_of_the_mean_size": 37.4, "mean_absolute_difference_in_changes_between_members_as_percent_of_their_mean_size": 18.1}, "TASK against HSE06": {"on_each_member's_sign": {"agree": 3, "disagree": 0}, "on_each_pair's_order": {"agree": 3, "disagree": 0}, "mean_difference": 0.081, "mean_absolute_difference_as_percent_of_the_mean_size": 56.1, "mean_absolute_difference_in_changes_between_members_as_percent_of_their_mean_size": 22.3}, "LAK against HSE06": {"on_each_member's_sign": {"agree": 3, "disagree": 0}, "on_each_pair's_order": {"agree": 3, "disagree": 0}, "mean_difference": 0.052, "mean_absolute_difference_as_percent_of_the_mean_size": 36.0, "mean_absolute_difference_in_changes_between_members_as_percent_of_their_mean_size": 35.5}}}, {"quantity": "the change in the gap once the lattice is free, in eV", "methods_and_checks": ["Plane-wave PAW calculations in VASP 6.6.1 (our patched build) of ordered supercells with the undoped lattice, on r²SCAN's structures (with rVV10 in a layered host), with no spin–orbit coupling. Our own script unfolds their bands onto the host's. None of these functionals has the carriers' dynamical screening, which narrows a real doped crystal's gap, and only the hybrid has part of their exchange. The gap's narrowing by carriers missed our check: for Si in β-Ga₂O₃ and Zn in GaAs, HSE06 gave only about 12% of that inferred from measurements, and the meta-GGAs about 5%. For 11 isovalent dopants in tetrahedral hosts and In₂O₃, HSE06's change of gap, with the lattice free, always had the measured sign, and a median error of 0.02 eV, or 18% (15 to 34% in the meta-GGAs). It missed our check on the differences between one host's dopants. The array's shape matters. For 147 dopants in two shapes of cell, scaled to one concentration, r²SCAN's change of gap differed by a median of 0.012 eV (28% of it), and for one in ten by over 0.04 eV, or more than its own size. The edges are the host's own, at R and at Γ, and each is the mean of any states that the dopant splits, at one k-point of the cell. Its own states, a split-off one or another valley may lie further into the gap. To that is added the undoped host's change of gap, in r²SCAN, under the strain that would free the doped cell."], "members": [{"member": "H", "HSE06": 0.217, "r²SCAN": 0.257, "TASK": 0.281, "LAK": 0.237}, {"member": "F", "note": "Some starts went lower by distorting the host throughout the cell, and those forms weren't taken. ", "HSE06": 0.144, "r²SCAN": 0.196, "TASK": 0.244, "LAK": 0.203}, {"member": "Cl", "note": "Some starts went lower by distorting the host throughout the cell, and those forms weren't taken. In HSE06, r²SCAN, TASK and LAK its effect on the Fermi level is uncertain.", "HSE06": -0.02, "r²SCAN": 0.051, "TASK": 0.061, "LAK": 0.058}], "agreement": {"margin": 0.01, "all methods": {"on_each_member's_sign": {"agree": 2, "disagree": 1}, "on_each_pair's_order": {"agree": 3, "disagree": 0}}, "r²SCAN against HSE06": {"on_each_member's_sign": {"agree": 2, "disagree": 1}, "on_each_pair's_order": {"agree": 3, "disagree": 0}, "mean_difference": 0.0543, "mean_absolute_difference_as_percent_of_the_mean_size": 42.8, "mean_absolute_difference_in_changes_between_members_as_percent_of_their_mean_size": 13.1}, "TASK against HSE06": {"on_each_member's_sign": {"agree": 2, "disagree": 1}, "on_each_pair's_order": {"agree": 3, "disagree": 0}, "mean_difference": 0.0817, "mean_absolute_difference_as_percent_of_the_mean_size": 64.3, "mean_absolute_difference_in_changes_between_members_as_percent_of_their_mean_size": 15.2}, "LAK against HSE06": {"on_each_member's_sign": {"agree": 2, "disagree": 1}, "on_each_pair's_order": {"agree": 3, "disagree": 0}, "mean_difference": 0.0523, "mean_absolute_difference_as_percent_of_the_mean_size": 41.2, "mean_absolute_difference_in_changes_between_members_as_percent_of_their_mean_size": 24.5}}}, {"quantity": "the Fermi level's depth into the conduction band, in eV", "methods_and_checks": ["Plane-wave PAW calculations in VASP 6.6.1 (our patched build) of ordered supercells with the undoped lattice, on r²SCAN's structures (with rVV10 in a layered host), with no spin–orbit coupling. Our own script unfolds their bands onto the host's. The rise of the absorption edge, or of the Fermi level over the valence edge, missed our check: for 10 donors in oxides and GaN, HSE06's was always above the measured one, by a median of 0.24 eV, or 82%, and the meta-GGAs' by 0.23 to 0.29 eV. It had the right order in 39 of the 41 pairs of one lab's samples that differ by over 0.05 eV. Between two shapes of cell, for 120 donors and acceptors in r²SCAN, the dopant's effect on the Fermi level differed by a median of 0.006 eV (2% of its depth), and for one in ten by over 0.04 eV (9%). Its effect on the mass differed by under 4% of the mass for nine in ten."], "members": [{"member": "H", "HSE06": 0.242, "TASK": 0.189, "LAK": 0.197}, {"member": "F", "note": "Some starts went lower by distorting the host throughout the cell, and those forms weren't taken. ", "HSE06": 0.244, "TASK": 0.192, "LAK": 0.201}, {"member": "Cl", "note": "Some starts went lower by distorting the host throughout the cell, and those forms weren't taken. In HSE06, r²SCAN, TASK and LAK its effect on the Fermi level is uncertain.", "HSE06": 0.227, "TASK": 0.177, "LAK": 0.191}]}, {"quantity": "the electrons' optical mass, in free electron masses", "methods_and_checks": ["Plane-wave PAW calculations in VASP 6.6.1 (our patched build) of ordered supercells with the undoped lattice, on r²SCAN's structures (with rVV10 in a layered host), with no spin–orbit coupling. Our own script unfolds their bands onto the host's. The masses missed our check against measured plasma energies: for 10 pairs of host and dopant, HSE06's median error was 32%, and the meta-GGAs' 19 to 34%. In HSE06, Mo in In₂O₃ got no mass, and counts as a miss. P in Ge was within 1%, Sn in In₂O₃ about 10% too light, C in GaAs 45% too heavy, and Nb in SrTiO₃ 65% too light. Two labs' masses for Al in ZnO themselves differ by a factor of 1.8. Between two shapes of cell, for 120 donors and acceptors in r²SCAN, the dopant's effect on the Fermi level differed by a median of 0.006 eV (2% of its depth), and for one in ten by over 0.04 eV (9%). Its effect on the mass differed by under 4% of the mass for nine in ten."], "members": [{"member": "H", "HSE06": 0.873, "r²SCAN": 0.972, "TASK": 1.01, "LAK": 1.02}, {"member": "F", "note": "Some starts went lower by distorting the host throughout the cell, and those forms weren't taken. ", "HSE06": 0.777, "r²SCAN": 0.864, "TASK": 0.896, "LAK": 0.9}, {"member": "Cl", "note": "Some starts went lower by distorting the host throughout the cell, and those forms weren't taken. In HSE06, r²SCAN, TASK and LAK its effect on the Fermi level is uncertain.", "HSE06": 0.698, "r²SCAN": 0.771, "TASK": 0.796, "LAK": 0.804}], "agreement": {"margin": 0.07, "all methods": {"on_each_member's_sign": {"agree": 3, "disagree": 0}, "on_each_pair's_order": {"agree": 3, "disagree": 0}}, "r²SCAN against HSE06": {"on_each_member's_sign": {"agree": 3, "disagree": 0}, "on_each_pair's_order": {"agree": 3, "disagree": 0}, "mean_difference": 0.0863, "mean_absolute_difference_as_percent_of_the_mean_size": 11.0, "mean_absolute_difference_in_changes_between_members_as_percent_of_their_mean_size": 14.9}, "TASK against HSE06": {"on_each_member's_sign": {"agree": 3, "disagree": 0}, "on_each_pair's_order": {"agree": 3, "disagree": 0}, "mean_difference": 0.118, "mean_absolute_difference_as_percent_of_the_mean_size": 15.1, "mean_absolute_difference_in_changes_between_members_as_percent_of_their_mean_size": 22.3}, "LAK against HSE06": {"on_each_member's_sign": {"agree": 3, "disagree": 0}, "on_each_pair's_order": {"agree": 3, "disagree": 0}, "mean_difference": 0.125, "mean_absolute_difference_as_percent_of_the_mean_size": 16.0, "mean_absolute_difference_in_changes_between_members_as_percent_of_their_mean_size": 23.4}}}, {"quantity": "the electrons' optical mass over that of the undoped host's rigid bands with as many, less one, in %", "methods_and_checks": ["Plane-wave PAW calculations in VASP 6.6.1 (our patched build) of ordered supercells with the undoped lattice, on r²SCAN's structures (with rVV10 in a layered host), with no spin–orbit coupling. Our own script unfolds their bands onto the host's. Between two shapes of cell, for 120 donors and acceptors in r²SCAN, the dopant's effect on the Fermi level differed by a median of 0.006 eV (2% of its depth), and for one in ten by over 0.04 eV (9%). Its effect on the mass differed by under 4% of the mass for nine in ten."], "members": [{"member": "H", "HSE06": 20.0, "r²SCAN": 24.0, "TASK": 26.0, "LAK": 24.0}, {"member": "F", "note": "Some starts went lower by distorting the host throughout the cell, and those forms weren't taken. ", "HSE06": 7.0, "r²SCAN": 11.0, "TASK": 12.0, "LAK": 10.0}, {"member": "Cl", "note": "Some starts went lower by distorting the host throughout the cell, and those forms weren't taken. In HSE06, r²SCAN, TASK and LAK its effect on the Fermi level is uncertain.", "HSE06": -4.0, "r²SCAN": -1.0, "TASK": -1.0, "LAK": -2.0}], "agreement": {"margin": 8.0, "all methods": {"on_each_member's_sign": {"agree": 1, "disagree": 0, "too_close_to_tell": 2}, "on_each_pair's_order": {"agree": 3, "disagree": 0}}, "r²SCAN against HSE06": {"on_each_member's_sign": {"agree": 1, "disagree": 0, "too_close_to_tell": 2}, "on_each_pair's_order": {"agree": 3, "disagree": 0}, "mean_difference": 3.67, "mean_absolute_difference_as_percent_of_the_mean_size": 35.5, "mean_absolute_difference_in_changes_between_members_as_percent_of_their_mean_size": 4.2}, "TASK against HSE06": {"on_each_member's_sign": {"agree": 1, "disagree": 0, "too_close_to_tell": 2}, "on_each_pair's_order": {"agree": 3, "disagree": 0}, "mean_difference": 4.67, "mean_absolute_difference_as_percent_of_the_mean_size": 45.2, "mean_absolute_difference_in_changes_between_members_as_percent_of_their_mean_size": 12.5}, "LAK against HSE06": {"on_each_member's_sign": {"agree": 1, "disagree": 0, "too_close_to_tell": 2}, "on_each_pair's_order": {"agree": 3, "disagree": 0}, "mean_difference": 3.0, "mean_absolute_difference_as_percent_of_the_mean_size": 29.0, "mean_absolute_difference_in_changes_between_members_as_percent_of_their_mean_size": 8.3}}}, {"quantity": "the lattice's mean linear strain over the dopants' density, in Å³", "methods_and_checks": ["r²SCAN in VASP 6.6.1 (our patched build): the stress of an ordered supercell, relaxed at the undoped lattice, over the host's stiffness. Against measured lattices, for 17 dopants in Si, Ge, diamond, GaAs, GaSb and two oxides, the median error in the strain over the dopants' density was 0.25 Å³, or 9%, with every sign right, which passed our check. In those oxides, Nb's in SrTiO₃ was 1% too large, and Sn's in In₂O₃ 37% too small. It has no layered host."], "members": [{"member": "H", "r²SCAN": 0.27}, {"member": "F", "note": "Some starts went lower by distorting the host throughout the cell, and those forms weren't taken. ", "r²SCAN": 0.91}, {"member": "Cl", "note": "Some starts went lower by distorting the host throughout the cell, and those forms weren't taken. In HSE06, r²SCAN, TASK and LAK its effect on the Fermi level is uncertain.", "r²SCAN": 5.27}]}, {"quantity": "the scattering potential for electrons, in eV Å³", "methods_and_checks": ["Plane-wave PAW calculations in VASP 6.6.1 (our patched build) of ordered supercells with the undoped lattice, on r²SCAN's structures (with rVV10 in a layered host), with no spin–orbit coupling. Our own script unfolds their bands onto the host's. The array folds host states near the conduction edge onto each other, and the dopant's self-consistent potential mixes them. The scattering potential is the root-mean-square matrix element between those that first become nearly level, about 0.09 eV from the edge and 0.80 Å⁻¹ apart, times the cell's volume. Where a second band is nearly level at the same wavevector, the mean includes the element with it too, which may be zero by symmetry. In the Born approximation the rate of scattering between them goes as its square. It isn't a mobility, and says nothing of scattering between other states. It's left out where the dopant mixes them strongly with further levels. It hasn't been checked against measurements."], "members": [{"member": "H", "HSE06": 5.0, "r²SCAN": 5.0, "TASK": 6.0, "LAK": 4.0}, {"member": "F", "note": "Some starts went lower by distorting the host throughout the cell, and those forms weren't taken. ", "HSE06": 19.0, "r²SCAN": 11.0, "TASK": 9.0, "LAK": 13.0}, {"member": "Cl", "note": "Some starts went lower by distorting the host throughout the cell, and those forms weren't taken. In HSE06, r²SCAN, TASK and LAK its effect on the Fermi level is uncertain.", "HSE06": 51.0, "r²SCAN": 33.0, "TASK": 36.0, "LAK": 32.0}], "agreement": {"margin": 10.0, "all methods": {"on_each_member's_sign": {"agree": 1, "disagree": 0, "too_close_to_tell": 2}, "on_each_pair's_order": {"agree": 2, "disagree": 0, "too_close_to_tell": 1}}, "r²SCAN against HSE06": {"on_each_member's_sign": {"agree": 2, "disagree": 0, "too_close_to_tell": 1}, "on_each_pair's_order": {"agree": 2, "disagree": 0, "too_close_to_tell": 1}, "mean_difference": -8.67, "mean_absolute_difference_as_percent_of_the_mean_size": 34.7, "mean_absolute_difference_in_changes_between_members_as_percent_of_their_mean_size": 39.1}, "TASK against HSE06": {"on_each_member's_sign": {"agree": 1, "disagree": 0, "too_close_to_tell": 2}, "on_each_pair's_order": {"agree": 2, "disagree": 0, "too_close_to_tell": 1}, "mean_difference": -8.0, "mean_absolute_difference_as_percent_of_the_mean_size": 34.7, "mean_absolute_difference_in_changes_between_members_as_percent_of_their_mean_size": 34.8}, "LAK against HSE06": {"on_each_member's_sign": {"agree": 2, "disagree": 0, "too_close_to_tell": 1}, "on_each_pair's_order": {"agree": 2, "disagree": 0, "too_close_to_tell": 1}, "mean_difference": -8.67, "mean_absolute_difference_as_percent_of_the_mean_size": 34.7, "mean_absolute_difference_in_changes_between_members_as_percent_of_their_mean_size": 39.1}}}]}